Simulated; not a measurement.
{"film": "amorphous In–Ga–Zn oxide (In:Ga:Zn = 2:1:1)", "defect": "one added H", "method": "Plane-wave PAW DFT in VASP 6.6.1, with the potentials In_d, Ga_d_GW, Zn, O and H, at 450 eV, in a periodic amorphous cell of about 72 metal atoms, made self-consistent at the one k-point (¼, ¼, ¼). Each run begins with a rough one in PBEsol, which in a charged cell gives a BRMIX warning, as it starts from neutral atoms. Every run is a single point at a structure that r²SCAN relaxed in our DFT code, in a cell that a learned potential had quenched. A defect's structure is a minimum from a search about one site. It needn't be the lowest there, nor its charge the stable one. The cell has one defect for about 100 O, and a uniform background cancels any charge. Its O are matched to the perfect film's by the least movement, which also names any vacant site, and a distance from the defect is from the nearest of that site and its H. r²SCAN and LAK are meta-GGAs, and HSE06 is a screened hybrid. A quadrupole coupling, as NMR sees it, is C_Q = eQV_zz/h, where V_zz is the largest principal value in size of the electric field gradient at the nucleus, with the atoms at rest and no spin. η is that tensor's asymmetry, from 0 to 1, and near 1 the sign of C_Q means little. Q is 2.85783 for ²H, −25.58 for ¹⁷O, 772 for ¹¹⁵In, 107 for ⁷¹Ga and 122 for ⁶⁷Zn, in mb (Pyykkö, Mol. Phys. 116, 1328, 2018), the last good to 8%. The cores are frozen, so their polarisation is left out. The atoms described are any H, any hydroxyl's O, the nearest metal to any H on metal and, where electrons are trapped, the nearby metal or pair of metals whose spheres gain most s electrons in r²SCAN. Beside an H, those must also match the metals that hold the electrons in our DFT code. If that leaves no O or no metal, the most changed one is added, which is that within 4 Å whose 1s level the defect moves most, up or down. In, Ga and Zn count as bonded to O within 2.65, 2.35 and 2.5 Å, and to H within 2.45, 2.2 and 2.25, and H to O within 1.3.", "film's_making": "The film is modelled by 8 cubic, periodic and stoichiometric cells of 171 atoms, with no surface and no hydrogen of their own. A learned potential cooled each from a melt, at 10 K/ps from 1,900 to 700 K, at no pressure. r²SCAN relaxed the cells to zero pressure, though a cube keeps a shear stress of about 1 GPa, and aged them: it put a vacancy (neutral, and +2) or a proton at each O, or a hydride beside each metal atom, relaxed, undid that and relaxed again, and kept any form that was over 0.04 eV lower with no O–O or metal–metal bond. A wider search can still find lower ones. A sputtered or ALD film isn't made so, and its structure may differ.", "known_errors": "Against PySCF's r²SCAN with all electrons in 11 small molecules, the gradients at In, Ga and Zn were on average 10 to 12% too small with the usual potentials, and 2 to 4% with semicore ones, which free the next s and p shells. With either they were about 4% too small at O, and 3% too large at H. In four cells of amorphous InGaZnO₄, semicore potentials raised In's by 10%, Ga's by 9% and Zn's by 4%. No value here is corrected for that. In five defects' cells with the usual potentials, a cutoff of 600 eV or four k-points moved an element's in r²SCAN by under 1% on average. No larger cell was tried, and no second code has repeated a film.", "lab_check": "Against seven measured couplings of Zn, Ga and O in crystalline oxides and hydroxides, r²SCAN's median miss was 20%, which misses our bar of 15%, LAK's 20% and HSE06's 18%. r²SCAN's were 20 to 26% too small at three Ga, 43% at the one Zn, and up to 17% too large at three O. With semicore potentials, which we tried afterwards, its median miss was 18%. We found none at In or H, or in a film.", "series": "Quadrupole couplings: added H atoms in amorphous In–Ga–Zn oxide (In:Ga:Zn = 2:1:1)", "cell": {"name": "cell 3, site 140", "atoms_with_no_defect": "In36 Ga18 Zn18 O99", "side_Å": 13.0, "film's_density_g/cm³": 6.1}, "charge": "−1", "hydrogen_is": "a hydroxyl", "atoms_within_4_Å_of_the_defect_or_described_below,_by_their_numbers_in_this_cell,_xyz_in_Å": "H 171: 0.00 0.00 0.00; O 107: -0.04 -0.96 -0.26; O 140: -0.47 1.59 0.51; Ga 38: -1.46 1.50 -1.03; Ga 45: 0.32 -1.90 1.41; O 156: 1.07 -0.42 2.24; Zn 54: -1.86 -1.27 -1.20; Zn 65: 1.55 -1.44 -1.56; Zn 60: -0.61 0.80 2.43; Zn 57: 2.36 0.69 1.07; O 132: -1.13 0.33 -2.43; O 131: 2.87 -0.66 -0.22; O 79: -1.88 -0.59 2.26; O 129: -2.98 0.45 -0.52; Zn 67: 0.49 3.29 0.73; O 162: 1.38 -3.15 0.59; O 144: 2.31 2.58 0.68; Zn 55: -3.45 0.09 1.41; O 92: 1.95 -0.39 -3.17; O 89: 0.48 -3.17 -2.22; In 14: -2.12 -3.43 0.66", "about_this_form": ["In r²SCAN this form's highest filled level lies over the conduction edge or within 0.3 eV of it, so in a larger cell the band may take its electrons.", "Its H is bonded as at charge +1, and metals nearby trap the two further electrons. Except in Ga-rich films with no In, such forms nearly always lie over their site's form at +1 in HSE06, even with the Fermi level at the conduction edge."], "nuclei": [{"nucleus": "²H of atom 171", "is": "a hydroxyl's H", "neighbours_(and_how_many_O_each_metal_has)": "nearest O at 0.992 and 1.74 Å; its O has Ga at 1.95 Å (4 O), Zn at 2.08 Å (4 O), Zn at 2.10 Å (5 O)", "C_Q_MHz": {"r²SCAN": 0.209, "LAK": 0.207, "HSE06": 0.21}, "η": {"r²SCAN": 0.09, "LAK": 0.09, "HSE06": 0.08}}, {"nucleus": "¹⁷O of atom 107", "is": "a hydroxyl's O", "neighbours_(and_how_many_O_each_metal_has)": "Ga at 1.95 Å (4 O), Zn at 2.08 Å (4 O), Zn at 2.10 Å (5 O); H at 0.992 Å", "from_the_defect_Å": 0.99, "in_the_perfect_film": "Ga at 1.86 Å (4 O), Zn at 1.88 Å (4 O), In at 2.10 Å (5 O)", "moved_from_there_Å": 1.68, "in_the_perfect_film_in_r²SCAN": {"C_Q_MHz": 5.13, "η": 0.36}, "C_Q_MHz": {"r²SCAN": -4.32, "LAK": -4.67, "HSE06": -4.39}, "η": {"r²SCAN": 0.49, "LAK": 0.46, "HSE06": 0.54}}, {"nucleus": "¹¹⁵In of atom 14", "is": "a metal with a share of the trapped electrons", "neighbours": "O at 2.21, 2.23, 2.28 and 2.49 Å; nearest metal Zn at 2.86 Å", "from_the_defect_Å": 4.08, "in_the_perfect_film": "O at 2.09, 2.10, 2.12, 2.20 and 2.36 Å; nearest metal Zn at 2.89 Å", "moved_from_there_Å": 0.46, "s_electrons_gained_in_r²SCAN": 0.21, "in_the_perfect_film_in_r²SCAN": {"C_Q_MHz": -149, "η": 0.76}, "C_Q_MHz": {"r²SCAN": -165, "LAK": -179, "HSE06": -182}, "η": {"r²SCAN": 0.93, "LAK": 0.8, "HSE06": 0.83}}], "other_atoms_within_4_Å": {"columns": "the atom (and its neighbours), its distance from the defect in Å, C_Q in MHz in the perfect film in r²SCAN, the same here in r²SCAN, LAK and HSE06, and η here in r²SCAN", "rows": ["O 140 (GaZn2) 1.74 4.23 -4.50 -4.26 -4.69 0.73", "Ga 38 (4 O) 2.34 19.7 20.5 20.5 21.5 0.39", "Ga 45 (4 O) 2.39 -10.0 27.3 27.4 27.9 0.25", "O 156 (InGaZn2) 2.52 2.90 2.48 2.34 2.61 0.78", "Zn 54 (4 O) 2.56 20.9 16.7 17.6 17.7 0.95", "Zn 65 (5 O, was 4 O) 2.62 13.2 16.0 16.3 16.1 0.25", "Zn 60 (4 O) 2.63 20.1 -20.9 -21.1 -21.6 0.78", "Zn 57 (4 O) 2.68 -19.6 19.3 19.6 19.6 0.84", "O 132 (InGaZn2) 2.70 -2.48 3.81 3.57 4.01 0.95", "O 131 (In2Zn2) 2.95 2.20 -1.54 -1.47 -1.55 0.89", "O 79 (InZn2) 3.00 4.09 2.83 2.63 3.04 0.60", "O 129 (Ga2Zn2) 3.06 -2.09 2.24 2.05 2.38 0.67", "Zn 67 (4 O) 3.41 -17.2 -17.0 -17.2 -17.8 0.96", "O 162 (InGaZn) 3.49 3.73 4.48 4.18 4.66 0.26", "O 144 (GaZn2, was GaZn3) 3.53 4.35 4.60 4.30 4.72 0.40", "Zn 55 (4 O) 3.72 -11.4 -9.9 -10.1 -10.5 0.41", "O 92 (In3Zn) 3.74 2.43 2.78 2.56 2.95 0.48", "O 89 (InZn3) 3.90 2.60 -2.39 -2.21 -2.64 0.71"]}, "run_times": ["r²SCAN ground state, with core levels and field gradients, in VASP, 2 runs (171 to 172 atoms): 535 to 623 s each on 16 vCPUs (Intel Xeon).", "LAK ground state, with core levels and field gradients, in VASP (172 atoms): 550 s on 16 vCPUs (AMD EPYC).", "HSE06 ground state, with core levels and field gradients, in VASP (172 atoms): 2,714 s on 16 vCPUs (AMD EPYC)."]}